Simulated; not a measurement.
{"formula": "BaCaZnTe3", "space_group": "Cmcm", "property": "lattice thermal conductivity", "of": {"temperature_K": 300}, "method": {"name": "harmonic phonons by finite displacements in r²SCAN+rVV10", "program": "Our DFT code for the forces and phonopy 4.13 for the interpolation, with our own scripts for the force constants and sums", "known_error": "In our tests of r²SCAN, 11 of 136 crystals with a measured structure had an imaginary mode, and in 7 crystals whose lowest mode was at 20i to 73i cm⁻¹, VASP's lay within 9 cm⁻¹ of it."}, "notes": ["Wavevectors q are in the reciprocal axes of the conventional cell. After ≡ comes the shortest equivalent one.", "The values leave out spin–orbit coupling.", "The remaining notes are on the crystal's structure and ground state.", "The gap in r²SCAN+rVV10 is typically 20 to 30% too narrow, by our tests.", "With spin–orbit coupling a gap in r²SCAN+rVV10 is usually too narrow, so it needn't be nearer the real one than the gap without."], "values": {"conductivity_W_per_m_K": null}, "structure": {"cell": {"a": 4.499, "b": 14.931, "c": 11.73}, "sites": [["Ba", "4c", 0, 0.2498, 0.25], ["Ca", "4a", 0, 0, 0], ["Zn", "4c", 0, 0.5374, 0.25], ["Te", "4c", 0, 0.9302, 0.25], ["Te", "8f", 0, 0.36, 0.5671]], "relaxed_in": "r²SCAN+rVV10", "starting_structure": "a calculated one from the Open Quantum Materials Database"}, "ground_state": {"method": "r²SCAN+rVV10", "program": "our DFT code", "energy_above_hull_meV_per_atom": 18, "magnetic_order": "none"}, "notes_on_the_results": {"notes": ["No conductivity was calculated, since the Boltzmann equation needs every phonon to be real.", "There are imaginary modes at 1 of the 6 wavevectors that were calculated. The lowest calculated mode is 12i cm⁻¹ at the zone-boundary point q = (1, 0, 0) ≡ (0, 1, 0). It has 53% of its kinetic energy on Te and 37% on Ba, and moves the atoms mostly along c. Ba moves furthest. So the crystal would probably distort at 0 K, unless zero-point motion prevents it. Heat can make such a structure stable, which harmonic phonons can't show."]}, "run_times": {"this_property": ["Our DFT code, r²SCAN+rVV10 single point (12 atoms, 96 k-points): 35 s on 4 vCPUs (Intel Xeon).", "Our DFT code, r²SCAN+rVV10 single point, 55 runs: from 15 s (12 atoms, 96 k-points) to 48 s (24 atoms, 48 k-points) on 16 vCPUs (AMD EPYC), summing to 30 min.", "Our DFT code, r²SCAN DFPT permittivity and Born charges with their ground state (12 atoms, 48 k-points, further k-points of its own for the field's response): 53 s on 16 vCPUs (AMD EPYC).", "phonopy, phonon spectrum and thermal properties from given force constants (12 atoms): 3 s on 4 vCPUs (AMD EPYC).", "phonopy, phonon density of states from given force constants (12 atoms): 2 s on 4 vCPUs (AMD EPYC).", "Together these used 8.4 vCPU-hours."]}}